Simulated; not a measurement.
{"material": "amorphous Zr₆₅Ti₃₅ oxide", "family": "amorphous high-κ oxides", "design": {"base": "Ti", "second": "Zr", "second_percent": 65, "third": null, "third_percent": 0, "fourth": null, "fourth_percent": 0, "nitrogen": 0}, "nominal_atomic_percent": {"O": 66.67, "Ti": 11.67, "Zr": 21.67}, "method": "One cell of this glass, which learned potentials quenched from the melt and DFT then relaxed. One cell's values scatter about the glass's. Springs kept the hot anions from pairing. So fast a quench leaves more disorder than a real glass has, and the composition may really crystallise or unmix. VASP then calculated the cells in r²SCAN+rVV10 at one k-point, without spin. A cell counts as relaxed if no force is over 0.15 eV/Å. A learned potential proposes how the ions follow a strain or a field, and directions in which it slides are pinned. That can leave one cell's modulus a fifth too high. The moduli are Voigt's averages, an upper bound. Neighbours are counted within 1.32 times the cation's usual distance to its three nearest anions, and their means are over the cations. The mean bond length averages each kind of bond's median. The formation energy is from the elements' crystals and molecules, whose runs had their own cutoff and k-meshes, with no correction. The electrons' responses are plain r²SCAN's. The spectrum is of independent electrons on a finer mesh, with the empty bands raised by HSE06's shift. Tauc's line is fitted where α is 30,000 to 200,000 per cm, and no gap is given where it ends well below the cells' lowest transitions. The index is at 633 nm, from ε∞ in a finite field, with that spectrum's dispersion.", "check_against_measurements": {"summary": "Against measurements on dense films and bulk glasses of oxides and oxynitrides, this method's mean error, and its root-mean-square error in a change, were: density 1% low and 5% (45 cases); Young's modulus 18% low and 21% (29 cases); index 1% high and 3% (34 cases); dielectric constant κ 3% low and 37% (76 cases); Tauc gap 13% low and 23% (31 cases, and 1 with no value). Over amorphous materials of all sorts, they were 1% high and 2% for 50 bond lengths, and 1% high and 13% for 53 coordination numbers. No formation energy or thermal conductivity was compared.", "properties": {"density": {"bar": "met", "least_change_taken_as_resolved": "12%"}, "Young's modulus": {"bar": "missed, with an error in a change of 21% (23% among films), against a bar of 11% and 64% for predicting no change", "least_change_taken_as_resolved": "26%"}, "refractive index": {"bar": "missed, with an error in a change of 4.1% among films, against a bar of 3.5% and 19% for predicting no change", "least_change_taken_as_resolved": "7%"}, "dielectric constant κ": {"bar": "missed, with an error in a change of 37% (45% among films), against a bar of 15% and 90% for predicting no change", "least_change_taken_as_resolved": "57%"}, "Tauc gap": {"bar": "missed, with an error in a change of 23%, against a bar of 9% and 39% for predicting no change", "least_change_taken_as_resolved": "26%"}, "mean bond length": {"bar": "missed, with an error in a change of 2.7% among films, against a bar of 2% and 22% for predicting no change", "least_change_taken_as_resolved": "4%"}, "mean coordination number": {"bar": "missed, with an error in a change of 13% (15% among films), against a bar of 10% and 69% for predicting no change", "least_change_taken_as_resolved": "17%"}}}, "known_limit": "In the comparison with measurements, five of nine films with much La or Zr had a calculated κ of 1.6 to 1.8 times the measured one, though two of LaLuO₃ had a third too little. So a rise in κ that comes from adding either may not be real.", "atoms_in_the_cell": {"O": 68, "Ti": 12, "Zr": 22}, "density_g_per_cm3": 4.974, "youngs_modulus_gpa": 121.661, "mean_coordination": 6.294, "mean_bond_length_angstrom": 2.073, "formation_energy_ev_per_atom": -3.532, "static_dielectric_constant": 23.239, "refractive_index": 2.259, "tauc_gap_ev": 4.275, "bulk_modulus_gpa": 93.984, "shear_modulus_gpa": 47.367, "electronic_dielectric_constant": 4.885, "hse06_gap_between_levels_at_gamma_ev": 4.169, "failures": [], "structure_from_the_learned_potential": {"cubic_cell_side_angstrom": 10.719, "positions_angstrom": {"O": [[2.289, 5.457, 2.671], [0.142, 2.285, 7.858], [2.069, 7.235, 0.29], [1.986, 10.545, 3.93], [4.302, 5.95, 1.213], [3.213, 9.115, 9.677], [10.253, 0.368, 4.548], [2.831, 5.156, 7.541], [5.223, 3.315, 0.715], [2.05, 4.292, 10.542], [4.221, 8.424, 1.821], [1.769, 7.634, 4.733], [5.902, 1.321, 6.623], [2.235, 10.072, 1.215], [10.365, 6.383, 3.865], [3.032, 2.082, 2.978], [4.023, 6.117, 5.162], [4.618, 0.714, 9.276], [5.186, 3.144, 8.465], [9.989, 3.399, 3.669], [4.766, 0.263, 1.052], [10.224, 5.329, 1.72], [8.215, 9.803, 1.685], [6.013, 4.67, 6.787], [6.713, 9.397, 8.03], [0.475, 7.471, 9.136], [4.595, 4.176, 3.011], [6.467, 3.084, 4.868], [1.472, 0.345, 9.64], [10.555, 8.315, 1.287], [0.365, 6.516, 6.621], [7.692, 0.425, 4.477], [3.865, 6.455, 9.31], [5.917, 9.872, 3.058], [4.499, 0.697, 4.475], [1.017, 3.248, 2.115], [2.207, 0.474, 6.828], [8.526, 5.411, 8.222], [5.832, 6.424, 3.338], [3.979, 8.788, 4.289], [9.104, 0.016, 7.404], [6.142, 5.322, 9.808], [5.543, 6.846, 7.512], [10.335, 2.521, 10.378], [7.593, 6.59, 1.143], [2.969, 7.866, 7.079], [7.546, 2.464, 8.77], [8.734, 4.522, 10.505], [7.087, 0.022, 10.391], [2.744, 1.943, 0.327], [4.438, 9.974, 6.782], [7.911, 2.096, 0.69], [6.566, 8.341, 5.483], [0.32, 4.777, 8.405], [3.512, 2.928, 6.071], [9.725, 10.067, 9.984], [8.004, 5.779, 5.042], [9.885, 1.025, 2.091], [7.732, 4.078, 2.54], [1.486, 4.791, 5.126], [9.091, 8.053, 6.999], [0.934, 2.233, 5.35], [8.605, 7.622, 9.429], [8.536, 3.227, 6.581], [9.142, 8.631, 3.79], [2.565, 2.609, 8.413], [0.603, 9.381, 6.262], [5.577, 8.271, 10.279]], "Ti": [[8.927, 10.482, 3.436], [6.688, 2.906, 7.055], [4.995, 5.14, 8.322], [0.686, 4.909, 3.355], [7.804, 6.049, 9.983], [2.391, 6.427, 6.044], [8.799, 0.401, 0.469], [1.398, 2.198, 9.775], [3.886, 7.48, 0.209], [3.239, 0.144, 10.55], [8.427, 9.361, 8.358], [9.868, 6.7, 8.033]], "Zr": [[0.909, 9.019, 10.509], [3.087, 3.687, 1.532], [0.926, 1.573, 3.452], [3.969, 1.339, 7.446], [1.58, 3.543, 6.812], [2.625, 9.454, 5.724], [9.336, 3.501, 8.678], [4.513, 2.706, 4.401], [4.817, 8.549, 8.268], [1.857, 5.85, 9.38], [6.114, 4.981, 1.733], [9.36, 7.137, 2.195], [10.369, 7.899, 5.312], [3.849, 6.829, 3.232], [9.498, 3.387, 1.453], [0.091, 0.633, 6.534], [8.272, 3.911, 4.622], [6.027, 10.187, 5.153], [6.169, 6.453, 5.483], [6.108, 1.982, 10.181], [3.719, 10.31, 2.838], [6.22, 9.488, 1.118]]}}, "structure_relaxed_by_dft": {"cubic_cell_side_angstrom": 10.7, "positions_angstrom": {"O": [[2.289, 5.441, 2.674], [0.15, 2.288, 7.846], [2.06, 7.215, 0.304], [1.989, 10.531, 3.934], [4.287, 5.942, 1.211], [3.186, 9.091, 9.677], [10.235, 0.359, 4.531], [2.848, 5.144, 7.529], [5.199, 3.301, 0.716], [2.062, 4.29, 10.506], [4.249, 8.417, 1.813], [1.779, 7.618, 4.712], [5.922, 1.294, 6.63], [2.24, 10.06, 1.235], [10.344, 6.374, 3.858], [3.043, 2.062, 2.945], [4.017, 6.101, 5.155], [4.608, 0.685, 9.252], [5.166, 3.116, 8.453], [9.982, 3.382, 3.66], [4.774, 0.272, 1.038], [10.197, 5.319, 1.721], [8.21, 9.776, 1.676], [6.008, 4.649, 6.785], [6.691, 9.365, 7.979], [0.472, 7.48, 9.117], [4.59, 4.184, 3.001], [6.446, 3.072, 4.874], [1.466, 0.336, 9.62], [10.532, 8.293, 1.291], [0.377, 6.526, 6.618], [7.686, 0.442, 4.485], [3.861, 6.454, 9.297], [5.92, 9.891, 3.056], [4.482, 0.697, 4.508], [1.019, 3.247, 2.101], [2.199, 0.481, 6.823], [8.493, 5.419, 8.208], [5.828, 6.408, 3.333], [3.983, 8.774, 4.278], [9.088, 0.023, 7.405], [6.109, 5.293, 9.797], [5.531, 6.816, 7.503], [10.301, 2.513, 10.352], [7.559, 6.594, 1.138], [2.96, 7.848, 7.073], [7.532, 2.473, 8.775], [8.691, 4.522, 10.494], [7.094, 10.693, 10.345], [2.739, 1.933, 0.311], [4.425, 9.953, 6.771], [7.874, 2.079, 0.703], [6.563, 8.317, 5.456], [0.309, 4.792, 8.392], [3.517, 2.928, 6.059], [9.723, 10.044, 9.975], [8.007, 5.757, 5.041], [9.869, 1.024, 2.08], [7.713, 4.066, 2.541], [1.476, 4.796, 5.127], [9.076, 8.052, 6.985], [0.944, 2.224, 5.332], [8.578, 7.622, 9.414], [8.531, 3.216, 6.579], [9.111, 8.619, 3.789], [2.564, 2.598, 8.4], [0.606, 9.367, 6.25], [5.563, 8.255, 10.247]], "Ti": [[8.902, 10.468, 3.428], [6.68, 2.889, 7.052], [4.958, 5.117, 8.295], [0.677, 4.901, 3.33], [7.761, 6.041, 9.95], [2.382, 6.416, 6.026], [8.786, 0.401, 0.46], [1.381, 2.184, 9.74], [3.876, 7.476, 0.21], [3.242, 0.154, 10.539], [8.394, 9.355, 8.36], [9.846, 6.706, 8.026]], "Zr": [[0.918, 9.011, 10.499], [3.088, 3.681, 1.504], [0.921, 1.558, 3.428], [3.969, 1.331, 7.423], [1.591, 3.529, 6.782], [2.622, 9.443, 5.709], [9.316, 3.508, 8.653], [4.5, 2.71, 4.375], [4.788, 8.528, 8.251], [1.851, 5.858, 9.358], [6.099, 4.983, 1.72], [9.319, 7.136, 2.199], [10.345, 7.884, 5.299], [3.837, 6.819, 3.226], [9.47, 3.382, 1.447], [0.093, 0.633, 6.52], [8.26, 3.884, 4.609], [6.026, 10.171, 5.167], [6.166, 6.431, 5.474], [6.092, 1.961, 10.177], [3.732, 10.307, 2.836], [6.221, 9.45, 1.122]]}}, "run_times": ["melt and quench on the learned potential PET-MAD-S 1.6 (with VASP's single points, to correct its pressure), 6 runs (99 to 102 atoms): 5,709 to 8,963 s each on 4 vCPUs (AMD EPYC, Intel Xeon).", "r²SCAN+rVV10 relaxation in VASP, 6 runs (99 to 102 atoms): 430 to 715 s each on 16 vCPUs (AMD EPYC, Intel Xeon).", "r²SCAN response to a field in VASP, 4 runs (99 to 102 atoms): 1,549 to 2,979 s each on 16 vCPUs (AMD EPYC).", "r²SCAN+rVV10 force constants in VASP, 4 runs (99 to 102 atoms): 610 to 964 s each on 16 vCPUs (AMD EPYC, Intel Xeon).", "r²SCAN+rVV10 elastic constants in VASP, 6 runs (99 to 102 atoms): 817 to 1,418 s each on 16 vCPUs (AMD EPYC, Intel Xeon).", "HSE06 levels in VASP, 4 runs (99 to 102 atoms): 257 to 445 s each on 16 vCPUs (AMD EPYC, Intel Xeon).", "r²SCAN optical spectrum in VASP, 4 runs (99 to 102 atoms): 790 to 1,382 s each on 16 vCPUs (AMD EPYC)."]}